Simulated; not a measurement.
{"formula": "BeCdSi2P4", "space_group": "I-4", "property": "point defect", "of": {"defect": "Li on Cd's site"}, "method": {"name": "r²SCAN supercell at one k-point, searched from several starting structures in PBEsol, corrected for its size, and set against HSE06's band edges", "program": "VASP 6.6.1, with our DFT code for the band edges and the permittivity, and pydefect 0.10.1 for the correction", "known_error": "Twenty-four acceptors' levels were 0.26 eV from measured ones on average, and mostly too deep; formation energies were 0.5 eV off for Schottky and Frenkel pairs, nearly all in halides, and a like calculation of neutral oxygen vacancies was 0.8 eV off."}, "notes": ["Charges from +1 to −1 were calculated, in a supercell of 48 atoms whose images lie 10.0 Å apart. There, at one mean-value k-point, away from Γ, VASP relaxed nine defect structures with PBEsol, and then, with r²SCAN, the best at each charge that the defect held. A relaxation stops, often at its first step in the second functional, once it is predicted to gain under 4 meV more in the first or 8 meV in the second, and that gain is counted. One that runs out of steps may have up to 50 meV left. The size correction (after Kumagai and Oba) uses a static permittivity of 11.1 to 11.3 by axis.", "Only the nearest neighbours are listed, so longer bonds may be left out.", "The remaining notes are on the crystal's structure and ground state.", "The gap in r²SCAN is typically 20 to 30% too narrow, by our tests."], "caution": "Some of these results are doubtful; see the notes after them.", "structure": {"cell": {"a": 5.376, "c": 10.466}, "sites": [["Be", "2a", 0, 0, 0], ["Cd", "2c", 0, 0.5, 0.25], ["Si", "2b", 0, 0, 0.5], ["Si", "2d", 0, 0.5, 0.75], ["P", "8g", 0.2257, 0.2668, 0.8856]], "relaxed_in": "r²SCAN", "starting_structure": "a calculated one from the Open Quantum Materials Database"}, "values": {"host_band_gap_eV": 2.06, "stable_charges": [0, -1], "transition_levels": [{"charges": "0/-1", "above_valence_band_eV": 0.05, "below_conduction_band_eV": 2.01, "kind": "shallow acceptor"}], "formation_energy_with_fermi_level_at_valence_band_top_eV": {"+1": 1.89, "0": 1.33, "-1": 1.38}, "formation_energy_with_fermi_level_in_mid_gap_eV": 0.35, "growth_for_these_energies": {"favours_the_defect": "most", "chemical_potentials_from_elements_at_0_K_eV": {"Li": -1.27, "Cd": -0.57}, "in_equilibrium_with": ["the phases into which the crystal would decompose, in its place", "solid CdSiP₂ from the Materials Project", "solid SiP from the Materials Project", "solid Li₂SiP₂ from OQMD", "solid Li₃Si₃P₇ from OQMD"]}}, "ground_state": {"method": "r²SCAN", "program": "our DFT code", "energy_above_hull_meV_per_atom": 48, "magnetic_order": "none"}, "notes_on_the_results": {"notes": ["Aligned by the mean electrostatic potential, HSE06's valence-band top lies 0.32 eV below r²SCAN's, and its conduction-band bottom 0.10 eV above r²SCAN's, whose gap is 1.64 eV with the supercell's settings. Unless it is said below, a deep level stays put while those edges move, so its depth changes by that edge's shift.", "The level (0/−1) is shallow: no deeper state of its hole was found by a search that began in PBEsol, and a hydrogen-like model with a calculated band mass of 0.47 free-electron masses binds it by roughly 0.051 eV. No positive state was found to be stable in the gap (though the crossing (+1/−1) lies only 0.26 eV inside the valence band).", "At a charge of −1, it has 4 P at 2.39 Å, where Cd had 4 P at 2.50 Å.", "At a charge of +1 it or the atoms near it can rearrange, but the best such structure that was found misses being stable by 0.56 eV where it comes nearest: it has 4 P at 2.37 to 2.45 Å, where Cd had 4 P at 2.50 Å, and one P atom has moved 1.0 Å off its site, and two P have formed a bond of 2.21 Å.", "These energies put the crystal 48 meV per atom above its competing phases of other formulas, so it is taken as level with them, which narrows the chemical potentials' range or fixes them.", "With the Fermi level less than 0.68 eV below the conduction-band bottom its energy is below zero, so it would form until it had pushed the Fermi level back."]}, "run_times": {"this_property": ["Our DFT code, r²SCAN single point (8 atoms, 75 k-points): 6 s on 4 vCPUs (Intel Xeon Platinum 8488C).", "Our DFT code, HSE06 single point with band energies (8 atoms, 75 k-points, bands at 3 k-points): 46 s on 16 vCPUs (AMD EPYC).", "Our DFT code, r²SCAN single point with band energies (8 atoms, 128 k-points, bands at 4 k-points): 6 s on 4 vCPUs (AMD EPYC).", "Our DFT code, r²SCAN DFPT Γ-point phonons, permittivity and Born charges with their ground state (8 atoms, 5×5×5 k-mesh, further k-points of its own for the field's response): 25 s on 16 vCPUs (AMD EPYC).", "pydefect, finite-size charge corrections, 8 runs: 2 to 3 s each on 4 vCPUs (AMD EPYC), summing to 21 s.", "Its runs, timed or not, include those on the perfect crystal, and any on an element, but not those behind its hull of competing phases."]}}